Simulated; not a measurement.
{"formula": "Y2Ru2Zn15", "space_group": "R-3m", "property": "plasma frequency and Fermi velocity", "method": {"name": "r²SCAN", "program": "The DFT code and BoltzTraP2 26.3.1", "known_error": "In our tests on 28 metals, its plasma frequencies missed the measured ones by 13% in the median and were mostly too high, most of all in the magnets Fe and FeSn, at 1.7 and 2.6 times the measured."}, "notes": ["BoltzTraP2 interpolated the bands from 1794 irreducible k-points. The sums over the Fermi surface are at 300 K, without spin–orbit coupling. The plasma frequency is Drude's, unscreened. All electrons are taken to have one mean free path λ, which isn't calculated. Correlations that make electrons heavier are left out."], "values": {"plasma_frequency_eV": 2.67, "rms_fermi_velocity_1e5_m_per_s": 4.15, "resistivity_times_mean_free_path_1e-16_ohm_m2": 31.7, "lowest_plasma_frequency_eV": 2.4, "highest_plasma_frequency_eV": 3.15, "resistivity_times_mean_free_path_along_best_axis_1e-16_ohm_m2": 24.2, "resistivity_times_mean_free_path_along_worst_axis_1e-16_ohm_m2": 37.6}, "structure": {"cell": {"a": 8.876, "c": 12.792}, "sites": [["Y", "6c", 0, 0, 0.3331], ["Ru", "6c", 0, 0, 0.0996], ["Zn", "9d", 0.5, 0, 0.5], ["Zn", "18f", 0.2865, 0, 0], ["Zn", "18h", 0.1665, 0.8335, 0.4844]], "relaxed_in": "r²SCAN", "starting_structure": "a calculated one from the Alexandria database"}, "ground_state": {"method": "r²SCAN", "program": "dft", "energy_above_hull_meV_per_atom": 21, "magnetic_order": "none"}, "notes_on_the_results": {"notes": ["The plasma frequency is 2.40 eV in the ab plane and 3.15 along c, with a root mean square of 2.67. On their own k-mesh, these sums have 0.24 states per eV and atom at the Fermi level.", "The resistivity times λ is 37.6 × 10⁻¹⁶ Ω m² in the ab plane and 24.2 along c, with a harmonic mean of 31.7."]}, "run_times": {"this_property": ["r²SCAN single point with band energies, 10 runs (19 atoms, 175 k-points): from 14 s (bands at 44 k-points) to 1.9 min (bands at 897 k-points) on 16 vCPUs (Intel Xeon), summing to 10 min.", "BoltzTraP2, band interpolation and Boltzmann transport, 5 runs (19 atoms, 7 bands): from 2 s (44 irreducible k-points) to 20 s (1,794 irreducible k-points) on 4 vCPUs (Intel Xeon), summing to 35 s.", "Together these used 2.8 vCPU-hours."]}}